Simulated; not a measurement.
{"formula": "HfCo", "space_group": "Pm-3m", "property": "relaxed structure and ground state", "method": {"name": "AM05", "program": "VASP 6.6.1", "in_general": "The crystal is relaxed with density functional theory in VASP, a plane-wave PAW code, using AM05, a GGA functional, with spin. DFT starts from a learned potential's guess (PET-MAD or PET-OMat) where that lies near the starting structure, and from the starting structure too where the guess goes far. A few collinear magnetic orders are tried wherever a moment survives, and the relaxation keeps the starting symmetry unless such an order lowers it. All this is at 0 K, for perfectly ordered crystals, without zero-point energy, spin–orbit coupling, a Hubbard U or long-range dispersion forces. VASP gives the energies, forces and stresses, and our own optimiser moves the atoms and the cell, with the stress corrected for the finite cutoff."}, "values": {"volume_Å3_per_atom": 14.96, "density_g_per_cm3": 13.18, "formation_energy_eV_per_atom": -0.382, "band_gap_eV": 0.0, "magnetic_order": "none"}, "structure": {"cell": {"a": 3.104}, "sites": [["Hf", "1a", 0, 0, 0], ["Co", "1b", 0.5, 0.5, 0.5]], "relaxed_in": "AM05", "starting_structure": "a measured one from the Crystallography Open Database", "before_relaxation": {"space_group": "Pm-3m", "cell": {"a": 3.164}, "sites": [["Hf", "1a", 0, 0, 0], ["Co", "1b", 0.5, 0.5, 0.5]]}}, "measured": ["Measured at an unlisted temperature: a = 3.164 Å (Journal of the Less-Common Metals 64, 277, 1979; COD 1525530). The relaxed volume is 5.6% smaller."], "notes_on_the_results": {"notes": ["Relaxed HfCo: space group Pm-3m, 2 atoms in the primitive cell, 14.96 Å³ per atom, 13.18 g/cm³", "Neighbours: Hf has 8 Co at 2.69 Å and 6 Hf at 3.10 Å. Co has 8 Hf at 2.69 Å and 6 Co at 3.10 Å.", "Formation energy: −0.382 eV per atom, from hcp Hf (space group P6_3/mmc) and ferromagnetic hcp Co (space group P6_3/mmc).", "Magnetism: no moments.", "This is the lowest state found from five collinear starts. On the structure relaxed from parallel spins, rougher runs with fewer k-points give the states these energies in meV per Co: parallel (0.2 μB on Co), −1.2; no moments, 0. With each relaxed and with the full k-points, none of them keeps its moments.", "Band gap (AM05): none, so it is a metal. The density of states at the Fermi level, averaged over about 0.1 eV, is 1.05 per eV per atom."]}, "run_times": {"this_calculation": ["VASP, AM05 single point, 8 runs (light settings): from 8 s (2 atoms, 1,458 k-points) to 4.2 min (2 atoms, 128 k-points, spin-polarised) on 16 vCPUs, summing to 8.6 min.", "The learned potential PET-OMat, finite-difference Hessian to precondition DFT's relaxation, 4 runs (2 atoms): 6 to 8 s each on 4 vCPUs (AMD EPYC), summing to 30 s.", "VASP, AM05 relaxation, 4 runs (2 atoms): from 40 s (3,456 k-points, 3 steps) to 98 s (3,456 k-points, spin-polarised, 3 steps) on 16 vCPUs (AMD EPYC), summing to 4.8 min.", "VASP, AM05 single point with band energies (2 atoms, 1,458 k-points, bands at 140 k-points): 22 s on 16 vCPUs (AMD EPYC).", "Together these used 3.7 vCPU-hours."]}}